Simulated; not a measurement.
{"formula": "NbZn13", "space_group": "C2/m", "property": "orbital make-up of the electronic states", "method": {"name": "r²SCAN, with Löwdin's projections of the states", "program": "our DFT code", "known_error": "In our tests on 61 crystals, our DFT code and VASP agreed within 0.05 eV on a centre and 1 point on a share nine times in ten, but another choice of orbitals often changes a share by 10 to 60% of itself, and typically moves a centre by 0.1 eV, or by 0.3 for an early metal's d and 0.7 for a metal's p."}, "notes": ["Our DFT code projects the states on free atoms' orbitals, made orthogonal by Löwdin's method, and our own script averages over energy, so counts and shares are approximate.", "A shell's centre is the mean energy of the middle 80% of its filled states, over all its element's atoms, and its marks are the means around their 10% and 90% points. Its count includes its share of the bonds, so a formally empty shell has one too.", "In our tests against measurement (in arXiv:1505.05245 and arXiv:2007.11150), r²SCAN put the d states of Zn and Cd 1.6 to 3.2 eV too high.", "Energies are from the Fermi level, and states are counted down to −17 eV. A shell may have gaps between its marks, so its centre is a mean and needn't be a level. Weight in a distant band can pull a mark far out, and the centre too.", "Densities of states are of both spins, and are converged to about 5%, except beside narrow peaks and in dips. Those at the Fermi level are averaged over about 0.1 eV, so beside a steep edge they take in its tail."], "caution": "Some of these results are doubtful; see the notes after them.", "values": {"filled_shells": {"Nb 4d": {"electrons_per_atom": 5.7, "centre_eV": -1.82, "lower_mark_eV": -5.9, "upper_mark_eV": -0.4}, "Zn 3d": {"electrons_per_atom": 10.0, "centre_eV": -7.51, "lower_mark_eV": -8.1, "upper_mark_eV": -7.0}}, "states_at_the_fermi_level_per_eV_per_atom": 0.16, "mean_states_per_eV_per_atom_in_ranges_from_the_fermi_level": {"−1.5 to 0 eV": 0.4, "−0.3 to 0 eV": 0.23, "0 to 0.3 eV": 0.18, "0 to 1.5 eV": 0.27}, "shares_at_the_fermi_level_percent": {"Nb 4d": 23, "Zn 3d": 2, "the rest": 74}, "states_at_the_fermi_level_per_eV_per_atom_of_its_element": {"Nb 4d": 0.51, "Zn 3d": 0.004}}, "structure": {"cell": {"a": 10.43, "b": 7.867, "c": 5.368, "beta": 100.53}, "sites": [["Nb", "2a", 0, 0, 0], ["Zn", "2c", 0, 0, 0.5], ["Zn", "4i", 0.2377, 0, 0.8782], ["Zn", "4i", 0.3773, 0, 0.5279], ["Zn", "8j", 0.0744, 0.2918, 0.8066], ["Zn", "8j", 0.1746, 0.1943, 0.3038]], "relaxed_in": "r²SCAN", "starting_structure": "a calculated one from the Open Quantum Materials Database"}, "ground_state": {"method": "r²SCAN", "program": "our DFT code", "energy_above_hull_meV_per_atom": 69, "magnetic_order": "none"}, "notes_on_the_results": {"notes": ["Within 1.5 eV of the Fermi level the density of states, per eV and atom and averaged over about 0.1 eV, is highest (0.52) at −0.90 eV. Within 1.5 eV of the Fermi level it is lowest (0.15) at +0.05 eV.", "The rest of the states lies in shells that aren't named, such as most elements' outer s, or in no orbital, as between the atoms. At the Fermi level it is so large that the named shells are a poor description. Most metals' empty p shells aren't projected on, so their neighbours' counts and shares take in part of that weight."]}, "run_times": {"this_property": ["Our DFT code, r²SCAN single point with density of states (14 atoms, 252 k-points, 1,573-point k-mesh for the density of states): 82 s on 16 vCPUs (Intel Xeon)."]}}